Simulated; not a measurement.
{"formula": "Cu3SbSe4", "space_group": "I-42m", "property": "the elastic constants, and the bulk, shear and Young's moduli", "method": {"name": "small strains, starting from the crystal as relaxed in MS2", "program": "VASP 6.6.1", "run_in": "MS2", "as_run": ["VASP strained the relaxed crystal, in MS2."], "in_general": "The cell is strained slightly along each independent direction, its atoms are relaxed, and the elastic constants are read from the stresses, in the ground state's own method and magnetic order. The moduli are Hill's means for a dense polycrystal at 0 K. They say how a perfect crystal gives at first, and nothing of when it yields or breaks. Our DFT code, VASP or ABINIT gives the forces and stresses, and our own scripts fit the constants to them. Outside our DFT code they also relax the atoms, and they correct VASP's stress for its cutoff."}, "notes": ["VASP strained the relaxed crystal, in MS2."], "values": {"bulk_modulus_in_GPa": 65, "shear_modulus_in_GPa": 22, "Young's_modulus_in_GPa": 59}, "structure": {"cell": {"a": 5.649, "c": 11.228}, "sites": [["Cu", "2a", 0, 0, 0], ["Cu", "4d", 0, 0.5, 0.25], ["Sb", "2b", 0, 0, 0.5], ["Se", "8i", 0.2329, 0.2329, 0.1343]], "relaxed_in": "MS2", "starting_structure": "a measured one from the Crystallography Open Database"}, "notes_on_the_results": {"notes": ["Elastic constants in GPa (atoms relaxed under strains of about 2%, x along a and y in the plane of a and b): C₁₁ = 84.2, C₁₂ = 56.1, C₁₃ = 55.8, C₃₃ = 82.3, C₄₄ = 30.5, C₆₆ = 28.5.", "A polycrystal, by Hill's mean: bulk modulus 65.1 GPa, shear modulus 21.9 GPa, Young's modulus 59.1 GPa, Poisson's ratio 0.35."]}, "run_times": {"this_calculation": ["The learned potential PET-OMat, finite-difference Hessian to precondition DFT's relaxation, 4 runs (8 atoms): 9 s each on 4 vCPUs (AMD EPYC), summing to 36 s.", "VASP, MS2 relaxation in a fixed cell for the elastic constants, 4 runs (8 atoms, 12×12×12 k-mesh): from 21 min (4 steps) to 1.7 h (3 steps) on 32 vCPUs, summing to 3.3 h.", "Together these used 106 vCPU-hours."]}}